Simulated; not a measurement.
{"formula": "Cs2SnIBr5", "space_group": "I4mm", "property": "effective masses", "method": {"name": "r²SCAN+rVV10 without spin–orbit coupling or phonons, as the bare bands' conductivity masses, averaged over each edge's carriers at 300 K", "program": "The DFT code and BoltzTraP2 26.3.1", "known_error": "In our tests against HSE06 with spin–orbit coupling, r²SCAN's mean masses were 8% off for the electrons of 12 semiconductors and 13% off for the holes of nine, which were mostly too light."}, "notes": ["A carrier's mass is the harmonic mean over directions.", "The distance to the next band is the least at one k-point, among the states within 0.1 eV of the edge.", "Spin–orbit coupling on its heavy atoms can change the masses markedly.", "Spin–orbit coupling splits a degenerate valence top, and can make the holes' density-of-states mass lighter.", "The remaining notes are on the crystal's structure and ground state.", "The gap of a halide in r²SCAN+rVV10 is typically 25 to 35% too narrow, by our tests.", "With spin–orbit coupling a gap in r²SCAN+rVV10 is usually too narrow, so it needn't be nearer the real one than the gap without."], "values": {"electron_mass_mₑ": 0.35, "electron_masses_by_direction_mₑ": {"in the ab plane": 0.39, "along c": 0.3}, "electron_density_of_states_mass_mₑ": 0.34, "effective_density_of_conduction_states_at_300_K_per_cm3": 5e+18, "conduction_bottom_at": "Γ", "distance_to_the_next_conduction_band_eV": 3.95, "hole_mass_mₑ": 1.4, "hole_masses_by_direction_mₑ": {"in the ab plane": 2.1, "along c": 0.83}, "hole_density_of_states_mass_mₑ": 2.9, "effective_density_of_valence_states_at_300_K_per_cm3": 1.2e+20, "valence_top_at": "Γ", "distance_to_the_next_valence_band_eV": 0.0}, "structure": {"cell": {"a": 7.784, "c": 10.842}, "sites": [["Cs", "4b", 0, 0.5, 0], ["Sn", "2a", 0, 0, 0.2497], ["I", "2a", 0, 0, 0.511], ["Br", "2a", 0, 0, 0.008], ["Br", "8c", 0.2392, 0.2392, 0.2501]], "relaxed_in": "r²SCAN+rVV10", "starting_structure": "a calculated one from the Alexandria database"}, "ground_state": {"method": "r²SCAN+rVV10", "program": "dft", "energy_above_hull_meV_per_atom": 7, "magnetic_order": "none"}, "notes_on_the_results": {"notes": ["Two bands meet at the valence top, to within 5 meV."]}, "run_times": {"this_property": ["r²SCAN+rVV10 single point with band energies, 2 runs (9 atoms, 3×3×3 k-mesh): 14 s (bands at 29 k-points) and 15 s (bands at 27 k-points) on 4 vCPUs (Intel Xeon).", "r²SCAN+rVV10 single point with band energies, 4 runs (9 atoms, 3×3×3 k-mesh): from 9 s (bands at 142 k-points) to 16 s (bands at 320 k-points) on 16 vCPUs, summing to 51 s.", "BoltzTraP2, band interpolation and Boltzmann transport (9 atoms, 5 bands, 422 irreducible k-points): 12 s on 4 vCPUs (AMD EPYC).", "Together these used 16 vCPU-minutes."]}}